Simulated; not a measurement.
{"fragment": "CH2C(C)CCH", "formula": "C5H3", "face": "CsCl-type RuSi(110)", "about": "Part of a network of reactions for the thermal atomic layer deposition of RuSi on itself. The slab was cut from the crystal at rev-vdW-DF2's lattice (a = 2.931 Å), and is 6.3 Å thick, with its lowest 50% of atoms held and Ru and Si outermost. In rev-vdW-DF2 it had the lowest surface energy of 8 endings of 5 low-index faces that aren't polar, each in its smallest cell, at chemical potentials midway between those of the film's equilibria with its two neighbouring solids. In rev-vdW-DF2's tests of this slab with Cl, CO and an adatom, a finer k-mesh than the energies' moved an energy of adsorption by up to 0.03 eV (1.5%), a wider cell (where the site was the same) by 0.02 eV (1.1%), and more held layers by 0.04 eV (2.2%), where the percentages are of those energies' mean size. The film is taken to be this form of the crystal, though it may grow in another, or be amorphous.", "method": "Plane-wave PAW DFT. rev-vdW-DF2 made the structures and vibrations, from starts that learned potentials proposed, and r²SCAN+rVV10, optB88-vdW and RPBE are single points on those structures. optB88-vdW is close kin to rev-vdW-DF2, so their agreement shows little, and RPBE has no dispersion, so it binds large fragments too weakly. A star marks what is adsorbed. Each fragment is alone in its cell on a clean face, where a film that grows is crowded and rough. Energies are electronic, with no zero-point energy unless they say so. The slab is Ru32Si32, with its lowest 32 atoms held, in a cell of 0.97 nm² by 22.5 Å, with a dipole correction. Its k-mesh is 2×2 shifted for structures and 3×3 for energies, which are extrapolated from a Gaussian smearing of 0.2 eV. Each energy had a search for lower electronic states. rev-vdW-DF2's also tested for a magnet, and the other methods have spin only where it found one. Free molecules and solids were relaxed in rev-vdW-DF2 too, in cells and meshes of their own, and each method has one cutoff for them and the slab. Atoms count as bonded within 1.22 times the sum of their covalent radii plus 0.1 Å, and hollows of different stacking aren't told apart. Wavenumbers are with the slab held still, so by the reduced mass the stretch of a bond to one of its atoms is too low, by up to about half where that atom is much the lighter.", "search": "The learned potential PET-MAD relaxed 64 starts, which were made by docking it at random sites. It then tried 32 changes to the lowest. Another learned potential relaxed 96 more starts. DFT relaxed 5 of the proposed structures.", "known_errors": ["Against 9 binding energies of H, O and small molecules on Ru, Rh and Ir, derived from measurements, the mean absolute error was 0.33 eV (29% of the mean size) in rev-vdW-DF2, 0.49 (43%) in r²SCAN+rVV10, 0.33 (29%) in optB88-vdW and 0.29 (25%) in RPBE. In rev-vdW-DF2, all of them were too strong. RPBE's error is mostly that of NH₃ and two alkanes, which it binds too weakly or not at all. In rev-vdW-DF2, 7 differences between them of over 0.2 eV (0.61 on average) were 25% off, and 100% had the right sign. So rev-vdW-DF2 missed our pass mark (0.2 eV and 25%, with differences under 50% off and 85% right in sign). Trends between faces are barely tested. No measured case had a halogen, a precursor or a large ligand, or was on Mo or a compound.", "A random 75 early fragments were searched again, about three times as hard and from another seed. In rev-vdW-DF2 that found a state over 0.1 eV lower (3% of a mean formation energy) in 6 of them, by at most 0.8 eV. The larger ones among them had had about 50 to 65 starts on PET-MAD, where later ones have 112."], "first_starts_that_became_something_else_on_PET-MAD": {"cyclo[C(CCH)CCH2]*": 2, "CHCCH2CC*": 1, "CH2CCCCH*": 1, "[CH2][C]1[C]2[CH][C]12*": 1}, "formation_energy_eV": {"reaction": "5 CH4(g) → CH2C(C)CCH* + 8.5 H2(g)", "rev-vdW-DF2": 7.28, "r²SCAN+rVV10": 8.07, "optB88-vdW": 7.3, "RPBE": 9.12, "range": "1.84 eV, 23% of their mean size (0.79 eV without RPBE)", "signs": "agree"}, "in_rev-vdW-DF2": {"bonded": "C to 2 Ru and 1 Si; C to 1 Ru (×2); C to 1 Ru and 1 Si (×2)", "bonds_to_the_slab_Å": {"C1–Si(s)": [1.79], "C1–Ru(s)": [2.06, 2.18], "C2–Ru(s)": [2.21], "C3–Ru(s)": [2.33], "C6–Si(s)": [1.89], "C6–Ru(s)": [2.26], "C7–Si(s)": [1.88], "C7–Ru(s)": [2.27]}, "own_bonds_Å": {"C1–C2": 1.43, "C2–C3": 1.4, "C3–H4": 1.09, "C3–H5": 1.09, "C2–C6": 1.5, "C6–C7": 1.41, "C7–H8": 1.1}, "bader_charge_e": -2.49, "bader_charges_e": {"C1": -1.06, "C2": -0.02, "C3": -0.11, "H4": 0.06, "H5": 0.05, "C6": -0.73, "C7": -0.75, "H8": 0.06}, "work_function_eV": {"clean": 5.14, "with_it": 4.58}, "d_band_centre_of_the_bonded_atoms_when_clean_eV": -1.33, "largest_move_of_a_slab_atom_Å": 0.46, "wavenumbers_cm-1": "185 247 311 342 405 447 480 520 582 628 674 755 781 887 912 1035 1117 1220 1306 1371 1462 3040 3041 3136", "poses_and_their_eV_above_it_on_the_structures_mesh": [["C to 2 Ru and 1 Si; C to 1 Ru (×2); C to 1 Ru and 1 Si (×2)", 0.0], ["C to 2 Ru and 1 Si; C to 1 Ru and 1 Si (×2)", 0.27], ["C to 2 Ru and 2 Si; C to 1 Ru (×2); C to 1 Ru and 1 Si (×2)", 0.29], ["C to 2 Ru and 1 Si; C to 1 Ru (×2); C to 1 Ru and 1 Si; C to 2 Ru", 0.31], ["C to 2 Ru and 1 Si; C to 1 Ru (×3); C to 1 Ru and 1 Si", 0.47]], "structure_Å": "C1 0.00 0.00 1.08; C2 1.17 -0.24 1.87; C3 2.03 0.78 2.31; H4 1.64 1.74 2.64; H5 3.02 0.50 2.69; C6 1.57 -1.65 1.55; C7 0.74 -2.76 1.79; H8 -0.02 -2.75 2.58; Si(s) -1.12 1.00 0.10; Ru(s) 0.01 -1.70 -0.08; Ru(s) 1.72 0.79 0.00; Si(s) 2.82 -1.83 0.14; Si(s) 0.99 -4.04 0.44"}, "run_times": ["a search for a fragment's poses with the learned potential PET-MAD (72 atoms): 150 s on 16 vCPUs (AMD EPYC).", "relaxations with a learned potential, and not DFT (72 atoms): 15 s on one shared H100.", "rev-vdW-DF2 relaxation of a slab, 6 runs (64 to 72 atoms): 22 to 177 s each on 16 vCPUs (AMD EPYC, Intel Xeon).", "rev-vdW-DF2 single point on a slab, with a search for lower electronic states, 3 runs (64 to 72 atoms): 13 to 132 s each on 16 vCPUs (AMD EPYC).", "r²SCAN+rVV10 single point on a slab, with a search for lower electronic states, 2 runs (64 to 72 atoms): 57 to 311 s each on 16 vCPUs (AMD EPYC, Intel Xeon).", "optB88-vdW single point on a slab, with a search for lower electronic states, 2 runs (64 to 72 atoms): 25 s each on 16 vCPUs (AMD EPYC).", "RPBE single point on a slab, with a search for lower electronic states, 2 runs (64 to 72 atoms): 15 to 30 s each on 16 vCPUs (AMD EPYC, Intel Xeon).", "rev-vdW-DF2 force constants of an adsorbate by finite differences in the DFT code, 2 runs (72 atoms): 218 to 321 s each on 16 vCPUs (AMD EPYC, Intel Xeon)."]}